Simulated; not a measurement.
{"material": "amorphous La₀.₈Hf₀.₂O₁.₆ on monolayer MoS₂", "family": "amorphous insulators on monolayer channels", "design": {"channel": "MoS2", "host": "La", "guest": "Hf", "share": 0.2, "nitrogen": 0}, "what": "one cell of amorphous La₀.₈Hf₀.₂O₁.₆", "formula": "Hf7La28O56", "method": "Quenched from the melt with the learned potential PET-MAD, which also gave the vibrations, and relaxed with its cell in r²SCAN (our DFT code). The gap with vibrations is from one snapshot, so its difference from the gap at rest is noisy. A gap is at Γ. It passes over one filled level for every 20 anions, and up to as many empty ones that are spread over fewer than ten atoms. The optical permittivity is from r²SCAN in VASP.", "check_against_measurements": {"summary": "This method failed its check, against 20 barriers for holes by photoemission on MoS₂ and WS₂ of one or more layers. A change of insulator was 1.31 eV off (root mean square), where 0.5 was allowed and predicting no change gives 1.28. The values were 1.0 eV off, and the worst, one each of TiO₂ and ZnO, 2.5 eV. Three changes of channel on silica were 0.95 eV off, against 0.57. Six conduction edges by internal photoemission were from 0.4 eV too low to 1.4 eV too high. These figures are from before hydrogen was tethered to the anions in the melt. The channel's gap, which the barrier for electrons subtracts, is unchecked, as are the density, the permittivity and the bonds.", "properties": {}}, "caveats": ["By our own rule, a cell is partly crystallised if its cations' strongest Bragg peak is over half a perfect crystal's. Glassy ones have 0.15 to 0.4 of it, and some lie between.", "The hybrid's gaps of these glasses can miss those of real films by about 2 eV either way. Silica's is 9.9 eV against a measured 8.9 (Afanas'ev and Stesmans, 2000)."], "quench_ps": 13.8, "partly_crystallised": true, "density_g_cm3": 6.792, "optical_permittivity_zz": 4.202, "gap_ev": {"r2scan": 3.885, "hse06": 4.858, "dielectric_dependent_pbe0": 5.494, "dielectric_dependent_pbe0_with_vibrations": 5.104}, "cations": {"Hf": {"anions_around": 5.571, "median_bond_angstrom": 2.068}, "La": {"anions_around": 6.929, "median_bond_angstrom": 2.498}}, "largest_force_left_ev_angstrom": 0.027, "structure_from_learned_potential": {"lattice_angstrom": [[11.392, 0.0, 0.0], [0.0, 11.392, 0.0], [0.0, 0.0, 11.392]], "sites_fractional": [["O", 0.9205, 0.422, 0.5623], ["La", 0.1164, 0.9594, 0.64], ["O", 0.8228, 0.413, 0.8318], ["O", 0.7369, 0.248, 0.6187], ["La", 0.7405, 0.4879, 0.6087], ["La", 0.8494, 0.2496, 0.4406], ["O", 0.6439, 0.7988, 0.5397], ["O", 0.8168, 0.6654, 0.7092], ["Hf", 0.1045, 0.766, 0.3182], ["O", 0.1944, 0.0706, 0.8245], ["La", 0.0815, 0.5395, 0.6552], ["O", 0.789, 0.7952, 0.9709], ["O", 0.5621, 0.962, 0.7083], ["O", 0.9937, 0.5813, 0.9232], ["O", 0.905, 0.9208, 0.6999], ["La", 0.2876, 0.7342, 0.8296], ["La", 0.5061, 0.3278, 0.3482], ["O", 0.0009, 0.1444, 0.563], ["O", 0.3109, 0.3605, 0.3373], ["O", 0.1021, 0.3396, 0.7169], ["O", 0.5328, 0.7992, 0.9551], ["La", 0.9559, 0.7718, 0.8423], ["La", 0.3022, 0.5573, 0.3938], ["O", 0.0388, 0.1115, 0.1275], ["La", 0.9336, 0.5121, 0.3252], ["O", 0.5102, 0.5296, 0.2203], ["La", 0.3824, 0.0828, 0.7316], ["O", 0.7941, 0.9972, 0.4596], ["O", 0.4209, 0.3855, 0.8964], ["La", 0.1473, 0.6093, 0.0649], ["O", 0.6661, 0.768, 0.2127], ["Hf", 0.8206, 0.7603, 0.1382], ["O", 0.4119, 0.7051, 0.4995], ["O", 0.4835, 0.6851, 0.739], ["Hf", 0.4841, 0.8088, 0.6212], ["O", 0.7899, 0.6249, 0.4361], ["O", 0.1377, 0.8027, 0.964], ["Hf", 0.4603, 0.1381, 0.0954], ["O", 0.1779, 0.1421, 0.3392], ["O", 0.5244, 0.4781, 0.4903], ["La", 0.8475, 0.1414, 0.0711], ["O", 0.4814, 0.1293, 0.2826], ["La", 0.4094, 0.4707, 0.6824], ["O", 0.7693, 0.3382, 0.0567], ["O", 0.2417, 0.543, 0.7941], ["O", 0.3445, 0.2744, 0.6857], ["La", 0.152, 0.2901, 0.1957], ["La", 0.9996, 0.0385, 0.3228], ["O", 0.4995, 0.1298, 0.9169], ["O", 0.019, 0.4569, 0.1394], ["O", 0.0428, 0.8701, 0.4516], ["La", 0.666, 0.9831, 0.2917], ["O", 0.7204, 0.402, 0.317], ["O", 0.3826, 0.9725, 0.1089], ["La", 0.1847, 0.0002, 0.0362], ["O", 0.2745, 0.068, 0.5471], ["La", 0.2243, 0.3089, 0.8757], ["O", 0.5973, 0.5074, 0.9969], ["La", 0.6293, 0.3161, 0.8813], ["O", 0.3315, 0.8785, 0.6858], ["O", 0.1065, 0.7516, 0.7065], ["O", 0.6345, 0.0573, 0.0988], ["O", 0.2911, 0.1852, 0.0617], ["La", 0.1814, 0.2609, 0.5206], ["Hf", 0.4206, 0.4679, 0.0493], ["La", 0.6465, 0.6492, 0.8628], ["O", 0.238, 0.4679, 0.5543], ["La", 0.7432, 0.0428, 0.6472], ["O", 0.0909, 0.6202, 0.4235], ["La", 0.4502, 0.7788, 0.1394], ["Hf", 0.6735, 0.4539, 0.154], ["O", 0.3596, 0.6316, 0.0182], ["O", 0.248, 0.6923, 0.2432], ["La", 0.8526, 0.7897, 0.5369], ["O", 0.8135, 0.1499, 0.2678], ["O", 0.9832, 0.7056, 0.2099], ["O", 0.8026, 0.5689, 0.1245], ["O", 0.8567, 0.9216, 0.1923], ["O", 0.1589, 0.9183, 0.2439], ["La", 0.9274, 0.2561, 0.746], ["O", 0.4874, 0.8692, 0.3271], ["O", 0.019, 0.3273, 0.3569], ["O", 0.0037, 0.2955, 0.9494], ["La", 0.5905, 0.6631, 0.3888], ["La", 0.3279, 0.0046, 0.3515], ["Hf", 0.9129, 0.4387, 0.9888], ["O", 0.5233, 0.317, 0.1237], ["O", 0.6034, 0.4694, 0.7528], ["O", 0.2503, 0.4271, 0.0661], ["O", 0.7729, 0.1253, 0.8599], ["La", 0.6326, 0.9661, 0.9189]]}, "structure_after_r2scan": {"lattice_angstrom": [[11.256, -0.132, -0.13], [-0.132, 11.674, 0.019], [-0.13, 0.019, 11.232]], "sites_fractional": [["O", 0.9343, 0.4094, 0.5635], ["La", 0.1138, 0.9598, 0.6449], ["O", 0.831, 0.3935, 0.8196], ["O", 0.7353, 0.2417, 0.6215], ["La", 0.7571, 0.4758, 0.6232], ["La", 0.8421, 0.2462, 0.4395], ["O", 0.6609, 0.8009, 0.5155], ["O", 0.806, 0.6618, 0.7259], ["Hf", 0.0992, 0.7666, 0.3044], ["O", 0.2083, 0.0622, 0.817], ["La", 0.085, 0.5383, 0.6715], ["O", 0.7744, 0.7869, 0.9806], ["O", 0.572, 0.9357, 0.725], ["O", 0.9997, 0.5679, 0.9018], ["O", 0.8996, 0.9228, 0.7154], ["La", 0.3146, 0.7532, 0.8169], ["La", 0.4924, 0.3305, 0.3533], ["O", 0.0018, 0.1455, 0.5654], ["O", 0.2985, 0.3752, 0.3269], ["O", 0.1142, 0.3336, 0.7278], ["O", 0.4987, 0.8015, 0.9451], ["La", 0.9538, 0.7677, 0.8526], ["La", 0.3035, 0.5662, 0.3913], ["O", 0.0317, 0.0938, 0.1217], ["La", 0.9396, 0.5099, 0.3303], ["O", 0.5061, 0.517, 0.219], ["La", 0.4002, 0.0756, 0.6942], ["O", 0.8044, 0.0127, 0.4636], ["O", 0.4261, 0.382, 0.8898], ["La", 0.1566, 0.6017, 0.0451], ["O", 0.6345, 0.7888, 0.222], ["Hf", 0.7998, 0.7628, 0.1531], ["O", 0.4321, 0.7469, 0.4217], ["O", 0.4823, 0.6901, 0.6978], ["Hf", 0.4925, 0.8293, 0.575], ["O", 0.8089, 0.6113, 0.4597], ["O", 0.1522, 0.8001, 0.9561], ["Hf", 0.4655, 0.1363, 0.0993], ["O", 0.1845, 0.1475, 0.3329], ["O", 0.5021, 0.4922, 0.4845], ["La", 0.8425, 0.1464, 0.071], ["O", 0.4804, 0.1377, 0.2855], ["La", 0.4056, 0.4706, 0.684], ["O", 0.7814, 0.3512, 0.0588], ["O", 0.2532, 0.57, 0.7902], ["O", 0.3609, 0.2685, 0.6668], ["La", 0.1463, 0.2879, 0.1864], ["La", 0.9977, 0.0355, 0.3276], ["O", 0.4924, 0.1291, 0.913], ["O", 0.0155, 0.4644, 0.1322], ["O", 0.0374, 0.8658, 0.4427], ["La", 0.6646, 0.9903, 0.3121], ["O", 0.7055, 0.3906, 0.3295], ["O", 0.392, 0.9684, 0.1274], ["La", 0.1874, 0.9912, 0.0421], ["O", 0.2513, 0.0754, 0.5467], ["La", 0.2465, 0.2702, 0.8726], ["O", 0.6067, 0.5102, 0.9983], ["La", 0.6293, 0.3127, 0.8785], ["O", 0.3289, 0.876, 0.6518], ["O", 0.0714, 0.7494, 0.691], ["O", 0.6344, 0.0619, 0.1054], ["O", 0.2902, 0.1737, 0.066], ["La", 0.1742, 0.2686, 0.5177], ["Hf", 0.4235, 0.463, 0.0463], ["La", 0.63, 0.6561, 0.8482], ["O", 0.2345, 0.4743, 0.5541], ["La", 0.7358, 0.0356, 0.6484], ["O", 0.0933, 0.6262, 0.4124], ["La", 0.434, 0.7705, 0.1413], ["Hf", 0.672, 0.448, 0.159], ["O", 0.3686, 0.6219, 0.0168], ["O", 0.2411, 0.6912, 0.2265], ["La", 0.8673, 0.7827, 0.5511], ["O", 0.8093, 0.144, 0.2676], ["O", 0.9752, 0.7108, 0.1921], ["O", 0.7657, 0.5902, 0.2001], ["O", 0.8452, 0.912, 0.2198], ["O", 0.164, 0.9181, 0.2454], ["La", 0.9366, 0.2385, 0.7432], ["O", 0.5013, 0.9924, 0.4985], ["O", 0.0123, 0.3201, 0.3467], ["O", 0.0129, 0.2827, 0.9559], ["La", 0.6164, 0.6386, 0.3834], ["La", 0.3274, 0.0154, 0.3628], ["Hf", 0.9276, 0.4236, 0.9747], ["O", 0.5277, 0.3133, 0.117], ["O", 0.6057, 0.4708, 0.7532], ["O", 0.2524, 0.4166, 0.0522], ["O", 0.7658, 0.1227, 0.8661], ["La", 0.6225, 0.9614, 0.9281]]}, "run_times": ["r²SCAN and HSE06 on the channel in our DFT code, 2 runs (3 to 12 atoms): 8 to 30 s each on 16 vCPUs (AMD EPYC, Intel Xeon).", "melt, quench and vibrations of the glass with PET-MAD, 6 runs (91 atoms): 1,328 to 1,493 s each on 4 vCPUs (AMD EPYC).", "r²SCAN relaxation of the glass in our DFT code, 6 runs (91 atoms): 168 to 348 s each on 16 vCPUs (AMD EPYC, Intel Xeon).", "levels of the glass in our DFT code, once with HSE06 and twice with dielectric-dependent PBE0, 6 runs (91 atoms): 283 to 843 s each on 16 vCPUs (AMD EPYC, Intel Xeon).", "melt and quench of the film with PET-MAD, 16 runs (116 atoms): 795 to 1,957 s each on 4 vCPUs (AMD EPYC, Intel Xeon).", "relaxation of the sheet on the film with PET-MAD and D3, 16 runs (152 atoms): 352 to 572 s each on 4 vCPUs (AMD EPYC).", "r²SCAN+rVV10 relaxation of the stack in our DFT code, 16 runs (152 atoms): 82 to 205 s each on 16 vCPUs (AMD EPYC, Intel Xeon)."]}